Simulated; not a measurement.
{"formula": "Ca12Au5N2", "space_group": "C2/m", "property": "Bader charges", "method": {"name": "r²SCAN, with Bader's analysis of the density", "program": "our DFT code", "known_error": "In our tests on over 100 crystals, our DFT code's and VASP's mean charges of an element differed by 0.01 e in the median, and by about 0.3 e at most, in perchlorates, where our DFT code's match a calculation with all the electrons."}, "notes": ["Sites are numbered by element in the order of the structure's list, and are given only where an element's atoms differ by 0.05 e or more.", "A Bader charge is not an oxidation state: in a salt it's usually smaller, and in an alloy it also counts how the atoms share the space.", "Our own script averages the atoms' charges, and gives any maximum of the density on a bond between two like atoms of a non-metal or metalloid to those atoms.", "Electrons between the atoms, as in an electride, count as an atom's unless the density has a maximum there.", "The values leave out spin–orbit coupling."], "values": {"mean_charges_e": {"Ca": 1.31, "Au": -2.31, "N": -2.12}, "charges_of_unlike_sites_e": {"Ca1": 1.31, "Ca2": 1.37, "Ca3": 1.31, "Ca4": 1.29, "Au1": -2.53, "Au2": -2.13, "Au3": -2.38}, "mean_basin_volumes_Å3": {"Ca": 17.1, "Au": 55.5, "N": 23.5}}, "structure": {"cell": {"a": 16.087, "b": 7.496, "c": 9.181, "beta": 106.77}, "sites": [["Ca", "4i", 0.0013, 0, 0.3243], ["Ca", "4i", 0.4997, 0, 0.6828], ["Ca", "8j", 0.1481, 0.2492, 0.0727], ["Ca", "8j", 0.1573, 0.2584, 0.5801], ["Au", "2a", 0, 0, 0], ["Au", "4i", 0.3062, 0, 0.1464], ["Au", "4i", 0.3076, 0, 0.6605], ["N", "4h", 0, 0.2458, 0.5]], "relaxed_in": "r²SCAN", "starting_structure": "a calculated one from the Alexandria database"}, "ground_state": {"method": "r²SCAN", "program": "our DFT code", "energy_above_hull_meV_per_atom": 64, "magnetic_order": "none"}, "run_times": {"this_property": ["Our DFT code, r²SCAN single point with Bader charges (19 atoms, 200 k-points): 30 s on 16 vCPUs (Intel Xeon)."]}}